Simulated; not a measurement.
{"formula": "YCu3Pd4O12", "space_group": "Im-3", "property": "magnetic ground state among collinear orders", "method": {"name": "r²SCAN+U (U = 3 eV on Cu)", "program": "dft", "known_error": "It can choose the wrong order, or give one to a crystal that really has none, and on three antiferromagnets of divalent Cu in our tests, r²SCAN with a U made the strongest coupling 1.3 to 1.9 times the measured one. Its competing phases and elements may have used any of our builds. Put on one zero, their energies agreed within 0.13 meV per atom in nine of ten, but about one magnetic run in fifty ended in another state."}, "notes": ["The moments are spins alone, and a site's is that within a sphere whose radius is about 0.4 of its atom's shortest bond."], "caution": "Some of these results are doubtful; see the notes after them.", "values": {"magnetic_order": "ferromagnetic", "kind_of_order_is_decided_in_this_method": false, "net_moment_μB_per_formula_unit": 3.22, "magnetisation_T": 0.18, "site_moments_μB": {"Cu": 0.64, "Pd": 0.08, "O": 0.08}, "spin_polarisation_at_fermi_level_percent": -5, "list_of_orders": [{"order": "parallel spins", "energy_meV_per_magnetic_atom": 0}, {"order": "spins opposed in 2/3 of the Cu–Cu pairs at 3.75 Å", "energy_meV_per_magnetic_atom": 2.5}, {"order": "spins opposed in all of the Cu–Cu pairs at 3.75 Å", "energy_meV_per_magnetic_atom": 5.9}, {"order": "spins opposed in 1/3 of the Cu–Cu pairs at 3.75 Å", "energy_meV_per_magnetic_atom": 7.3}]}, "structure": {"cell": {"a": 7.491}, "sites": [["Y", "2a", 0, 0, 0], ["Cu", "6b", 0, 0.5, 0.5], ["Pd", "8c", 0.25, 0.25, 0.25], ["O", "24g", 0, 0.1656, 0.2996]], "relaxed_in": "r²SCAN+U (U = 3 eV on Cu)", "starting_structure": "a calculated one from the Alexandria database"}, "ground_state": {"method": "r²SCAN+U", "program": "dft", "energy_above_hull_meV_per_atom": 51}, "notes_on_the_results": {"notes": ["By their coarse meshes of k-points, the list's energies can be several meV off.", "The polarisation is averaged over about 0.1 eV, and is negative since it favours the minority spin.", "The magnetic order is undecided, since the lowest states are too close to rank with confidence. One of them has a net moment of 1.1 μB per formula unit, and the values are for another.", "This is the lowest state found from seven collinear starts. The list's distances and energies, per Cu, are from rougher runs with fewer k-points, on the structure relaxed from parallel spins. With the full k-points, and relaxed only where that promised a gain, the best other state lies 1.8 meV per Cu higher. The list leaves out the state without moments, which lies at +328.", "The electrons with a U may settle in several states, and this is the lowest that a search found in this cell.", "The crystal comes out as a metal with its U, which suits insulators: a U favours moments, and an order of charges or orbitals that would open a gap can be missed."]}}